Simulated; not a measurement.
{"formula": "Ba6N3IBr2", "space_group": "P-3m1", "property": "spin–orbit splittings at the band edges", "method": {"name": "r²SCAN with spin–orbit coupling", "program": "dft", "known_error": "In our tests on 11 semiconductors with no atom heavier than tellurium, r²SCAN's split-off energies were typically 5% under the measured ones (in Carrier and Wei, arXiv:cond-mat/0403409), while its gaps are usually too narrow, and its spin splittings have had only one test against measurement (Sakano et al., arXiv:1205.3005)."}, "notes": ["The bands, and so the gap, were made self-consistent with spin–orbit coupling, with no atom moved.", "The crystal has an inversion, which with time reversal keeps every level twofold, so no band's spins are split.", "The remaining notes are on the crystal's structure and ground state.", "The gap in r²SCAN+rVV10 is typically 20 to 30% too narrow, by our tests."], "values": {"r²SCAN_gap_without_the_coupling_eV": 1.27, "r²SCAN_gap_with_the_coupling_eV": 1.27, "valence_top_at": "M", "conduction_bottom_at": "M", "valence_spin_splitting_meV": 0, "valence_spin_splitting_coefficient_α_eV_Å": 0, "conduction_spin_splitting_meV": 0, "conduction_spin_splitting_coefficient_α_eV_Å": 0}, "structure": {"cell": {"a": 4.133, "c": 24.019}, "sites": [["Ba", "2c", 0, 0, 0.2658], ["Ba", "2d", "1/3", "2/3", 0.0606], ["Ba", "2d", "1/3", "2/3", 0.6131], ["N", "1a", 0, 0, 0], ["N", "2d", "1/3", "2/3", 0.3263], ["I", "1b", 0, 0, 0.5], ["Br", "2d", "1/3", "2/3", 0.8368]], "relaxed_in": "r²SCAN+rVV10", "starting_structure": "a guess, made by putting other elements into another crystal's structure, and relaxing or resizing it with learned potentials"}, "ground_state": {"method": "r²SCAN+rVV10", "program": "dft", "energy_above_hull_meV_per_atom": 1, "magnetic_order": "none"}, "notes_on_the_results": {"notes": ["Without the coupling, neither edge is a threefold level that lies clear of the other bands, so no split-off energy is given."]}, "run_times": {"this_property": ["r²SCAN single point, 2 runs (12 atoms): 10 s (36 k-points) and 16 s (144 k-points) on 4 vCPUs (AMD EPYC).", "r²SCAN single point with band energies, 2 runs (12 atoms, 36 k-points): 7 s (bands at 7 k-points) and 12 s (bands at 32 k-points) on 4 vCPUs (AMD EPYC).", "r²SCAN+SOC single point with band energies (12 atoms, 36 k-points, with a search for the band edges over many further k-points): 9 s on 16 vCPUs (AMD EPYC).", "Together these used 5.4 vCPU-minutes."]}}